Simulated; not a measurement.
{"defect": "a dangling bond on Si, backed by three C", "passivant": "Br", "place": "0.7 Å into the 4H-SiC from interface 1, the Si face, (0001), of 4H-SiC under nitrided SiO₂", "stack": "nitrided SiO₂ on the polar faces of 4H-SiC", "series": ["one dangling bond's passivants (at H183, a dangling bond on Si, backed by three C) in a stack of nitrided SiO₂ on the polar faces of 4H-SiC, by the passivant"], "model": "The clean cell has 283 atoms and is 11.1 × 11.1 Å in the plane. It repeats 15 Å of 4H-SiC and 12 Å of amorphous SiO₂, with no vacuum. In the plane the 4H-SiC has r²SCAN's lattice constant (a = 3.078 Å). The film is one small, fully bonded network of about 2.3 g/cm³, which stands in for the glass. It has five N atoms near interface 1, but its band edges and permittivity are taken as the pure oxide's. Interface 1 has six Si–O and five Si–N bonds to the film, with one C adatom on three Si. Interface 2 has three C–Si and three C–O bonds to the film, with eight threefold N atoms in place of C. The cell is one of 48 networks that were annealed by switching bonds under a model of springs, with three H atoms on chosen sorts of site. The learned potential PET-MAD relaxed the lowest, and r²SCAN chose among eight for a low energy, a clean gap, a small field in the channel and a usual density. The cell was aged until 47 anneals and pushes with PET-MAD proposed nothing that r²SCAN put 0.01 eV lower. r²SCAN then relaxed its atoms and its period. A real interface has many local structures, and this is only one.", "method": "Plane-wave PAW DFT in our DFT code, with waves that fade out about a cutoff of 510 eV and end at 561, the one k-point (¼, ¼, ¼) and 0.01 eV of Gaussian smearing. The meta-GGA r²SCAN and the screened hybrid HSE06 each relaxed all the atoms, at a fixed lattice. The learned potential PET-MAD, which knows no charge, relaxed 12 starts of the bare defect and 40 with the passivant, and proposed their forms. Rough neutral single points, and then the relaxed states' orbitals, suggested which charges could be stable with the Fermi level between about -1.6 and 4.7 eV on HSE06's scale below. No charge past ±4 was tried, nor past ±2 in a cell that differs from the clean one only by an O atom or an added H. r²SCAN relaxed the likeliest forms, and any that were built by rule, with the charge +1, 0 or −1 when bare and +2, +1 or 0 with the passivant. In each charge that the passivated one held, it also relaxed any new form among the lowest two that another learned potential found from those forms and 32 or more distortions. For the passivated defect that search had two rounds, whose starts and forms are counted together, repeats included. The second had more and other distortions, and handed up to twice as many forms to r²SCAN. HSE06 relaxed the lowest of them, and further starts. Each charge's lowest state was then solved again with a free spin and a search for lower electronic states. A charge counts only if it stays at the defect, and its periodic images are removed by this study's own solution of Komsa and Pasquarello's model for layered dielectrics. The single points are only of the charges that HSE06 holds. So small a cell can't show a shallow level. A layer's band edges are calculated apart, in the same functional on a k-mesh, and lined up by the potential at its inner atoms. They are the bulk material's, and lack a thin layer's confinement, though a monolayer's are those of the lone sheet. A crystal's have r²SCAN's shift from spin–orbit coupling, which nothing else has, and a glass's lie in the tails of its bands. No energy has vibrations or temperature.", "known_errors": "Against 10 measured activation energies of H₂'s reaction with dangling bonds and of the H's loss, with zero-point terms, HSE06 was 0.35 eV off on average (16% of their size). That missed our marks, but beat predicting no change between like cases. The others' mean misses were: HISS 0.36 eV (17%), r²SCAN 0.39 eV (18%). At the Si and Ge of a channel, its barriers counted from H₂ in the gas were on average 0.33 eV too low (21%), and its energies to free an H atom 0.48 eV too high (18%). Some of the measured barriers count from H₂ dissolved in the oxide, which could move that first error by 0.1 eV (6%) either way. Those are all in Si, SiGe, SiC or SiO₂, and no other material's, passivant's or step's energy was checked. r²SCAN's anharmonic X–H stretches were on average 2.6% from 12 measured ones, some of them on free surfaces. That failed our check, as it did no better between like cases than predicting no change. Against 10 measured levels of dangling bonds at Si and SiC under SiO₂, HSE06 was 0.58 eV off on average (28% of the gap). That failed our check, as it did no better between like cases than predicting no change. On Si its +1/0 levels were on average 0.31 eV too low (28%), and its 0/−1 levels 0.13 eV too high (12%). On SiC those of a C adatom over a second-layer C, which may not be the measured centre, were 2.01 eV too high (62%). On the hollow site, which was tried afterwards, its +1/0 level was 0.43 eV too low (13%), and its 0/−1 level 0.92 eV too high (28%). Against 46 measured levels of main-group defects in bulk crystals, placed in the middle of such stacks' channels, HSE06 gave a value for 43, and was 0.13 eV off on average (7% of the gap). That missed our marks, but beat predicting no change between like cases. Against 24 measured levels of transition metals placed likewise, HSE06 was 0.18 eV off on average (13% of the gap). That passed our check. Against 9 measured levels in insulators, which are less surely assigned, HSE06 gave a value for 7, and was 0.54 eV off on average (8% of the insulator's calculated gap), mostly too low. That missed our marks, but beat predicting no change between like cases. Against 36 measured valence offsets at insulators, HSE06 was 0.73 eV off on average (36% of their size), mostly too low. That missed our marks, but beat predicting no change between like cases. HSE06's isotropic hyperfine couplings were a median of 22% from 9 measured ones. That missed our marks, but beat predicting no change between like cases. A 4×4 k-mesh moved r²SCAN's formation energies of seven defects by up to 0.03 eV (about 1%) in a stack on Si that is 12 Å wide, and a Si vacancy's by 0.18 eV (about 5%) in one of 11 Å. The search for forms had one round unless the method says two, and it can miss a lower one, above all in a glass. After one round, a harder search put some charge over 0.1 eV lower in r²SCAN in 18 of 70 random defects, by 0.55 eV on average (19% of those formation energies) and up to 1.3. After two, a third round did so in 8 of 50 others, by 0.47 eV on average (23% of those formation energies) and up to 1.0. A state with fewer than two unpaired electrons had our DFT code's light search for lower electronic states, and its standard one lowered none of 180 such states. In 139 defects, VASP's r²SCAN levels on the same structures differed by 0.02 eV on average (0.8% of the first layer's HSE06 gap). In 73 cases drawn at random, a wider search from another seed found a passivated form over 0.1 eV lower in r²SCAN for 21, by up to 3.44 eV (74% of its binding energy). In 69 cases, VASP's r²SCAN binding energy on the same structures differed by 0.03 eV on average (0.5%).", "notes": ["The stack was built round an H atom at this site, so a larger passivant may have less room than one that was there as the insulator grew.", "In each charge the search preferred forms in which the passivant stays as a cap on that atom. One with other bonds can be lower.", "With the passivant: Other charges were tried only in r²SCAN, which gave none that HSE06 took up. This cell can't show a shallow level.", "With the passivant: The defect may have further levels in its own layer's wider gap, since a charge whose orbital lies in the bands of 4H-SiC can't be kept on it here.", "With the passivant: In charge 0 it lies 0.3 Å into the amorphous SiO₂ from interface 1, the Si face, (0001), of 4H-SiC under nitrided SiO₂."], "conventions": "Edges, levels and orbitals count from each functional's own valence edge of 4H-SiC, where that layer comes nearest to the bare defect. A built-in field makes that edge vary with depth, which moves any energy that changes the charge. A binding energy is what it takes to remove the passivant, and a reaction energy is negative where passivation gives energy off. An energy at an edge or at mid-gap has the Fermi level there in 4H-SiC, and each defect in its lowest held charge. Atoms keep their numbers in the clean stack, added ones follow those, and z runs across the layers. Each near atom is at its periodic image nearest the defect, so a bond may cross the cell's edge. An IAO charge is an atom's charge in our DFT code's intrinsic atomic orbitals.", "band_edges_eV": {"HSE06": {"4H-SiC": {"valence": 0.0, "conduction": 3.13}, "amorphous SiO₂": {"valence": -2.55, "conduction": 4.92}}, "HISS": {"4H-SiC": {"valence": 0.0, "conduction": 3.67}, "amorphous SiO₂": {"valence": -2.93, "conduction": 5.61}}, "TASK": {"4H-SiC": {"valence": 0.0, "conduction": 2.96}, "amorphous SiO₂": {"valence": -2.38, "conduction": 6.11}}, "r²SCAN": {"4H-SiC": {"valence": 0.0, "conduction": 2.6}, "amorphous SiO₂": {"valence": -2.12, "conduction": 4.25}}, "G₀W₀ from HSE06, in the bulk crystal, on HSE06's scale, with no like correction to the defect's levels": {"known_error": "G₀W₀'s edges aren't shown to be better than the hybrids'. It has no vertex terms or vibrations, its gap of Si is 1.41 eV, or 26% over the 1.12 measured at room temperature, and a start from r²SCAN made seven crystals' gaps 6 to 15% narrower.", "4H-SiC": {"valence": -0.68, "conduction": 3.01}}}, "binding_energy_eV": {"against a free Br atom": {"with both in charge 0": {"HSE06": 3.21, "HISS": 3.31, "r²SCAN": 3.42}, "at the valence edge": {"HSE06": 1.67, "HISS": 1.5, "r²SCAN": 2.35}, "at mid-gap": {"HSE06": 3.21, "HISS": 3.31, "r²SCAN": 3.42}, "at the conduction edge": {"HSE06": 2.9, "HISS": 2.95, "r²SCAN": 3.25}}}, "reaction_energy_at_mid-gap_eV": {"exchanging atoms with Br₂ molecules": {"HSE06": -2.07, "HISS": -2.25, "r²SCAN": -2.27}, "from HBr, giving off 1/2 H₂": {"HSE06": -1.52, "HISS": -1.69, "r²SCAN": -1.73}}, "effect on the gap of 4H-SiC": {"bare, it has a deep level in the gap; with the passivant, it is neutral across the gap": ["HSE06", "HISS", "r²SCAN"]}, "lowest_held_charges_as_the_Fermi_level_rises_through_that_gap": {"bare": {"HSE06": ["+1", "0", "−1"], "HISS": ["+1", "0", "−1"], "TASK": ["+1", "0", "−1"], "r²SCAN": ["+1", "0", "−1"]}, "passivated": {"HSE06": ["0"], "HISS": ["0"], "r²SCAN": ["0"]}}, "charge_transition_levels_eV": {"bare": {"+1/0": {"HSE06": 1.54, "HISS": 1.82, "TASK": 1.16, "r²SCAN": 1.07}, "0/−1": {"HSE06": 2.83, "HISS": 3.31, "TASK": 2.61, "r²SCAN": 2.44}}, "passivated": "No deep level was found."}, "agreement_of_the_functionals": {"spread_of_the_binding_energy_at_mid-gap": "0.21 eV, or 7% of HSE06's binding energy", "all_give_the_reaction_with_the_elements_one_sign": true, "all_give_one_effect_on_the_gap": true}, "bare_at_mid-gap_in_HSE06": [{"charge": "0", "net_spin_moment_mu_B": 1, "atoms": [{"atom": "Si177", "bonds_angstrom": {"C163": 1.895, "C161": 1.901, "C164": 1.902}, "bond_angles_degrees": [109.5, 110.6, 111.8], "iao_charge": 0.75, "iao_charge_in_the_clean_stack": 0.9}], "largest_move_of_a_host_atom_angstrom": {"within 5 Å": 0.02, "beyond": 0.01}, "hirshfeld_spins": {"Si177": 0.59}, "hyperfine_couplings_MHz": [{"atom": "Si177", "isotope": "Si-29", "isotropic": -592.8, "principal_values": [-737.1, -521.0, -520.4]}, {"atom": "C161", "isotope": "C-13", "isotropic": 28.4, "principal_values": [23.0, 23.3, 39.0]}, {"atom": "Si146", "isotope": "Si-29", "isotropic": -29.5, "principal_values": [-34.9, -27.2, -26.3]}, {"atom": "Si149", "isotope": "Si-29", "isotropic": -29.6, "principal_values": [-34.9, -27.3, -26.6]}], "localised_orbitals": [{"eV": 0.98, "spin": "up", "filling": 1.0, "share_on_the_near_atoms": 0.86, "largest_shares": {"Si177": 0.51, "C161": 0.08}}, {"eV": 3.31, "spin": "down", "filling": 0.0, "share_on_the_near_atoms": 0.78, "largest_shares": {"Si177": 0.43}}], "included_correction_for_periodic_images_eV": 0.0}], "passivated_in_HSE06": [{"charge": "0", "net_spin_moment_mu_B": 0, "atoms": [{"atom": "Br284", "bonds_angstrom": {"Si177": 2.201}, "iao_charge": -0.17}, {"atom": "Si177", "bonds_angstrom": {"C161": 1.881, "C164": 1.884, "C163": 1.886, "Br284": 2.201}, "bond_angles_degrees": [100.9, 106.8, 109.6, 111.1, 113.7, 114.5], "iao_charge": 1.0, "iao_charge_in_the_clean_stack": 0.9}], "new_bonds_angstrom": {"Si177–Br284": 2.2}, "largest_move_of_a_host_atom_angstrom": {"within 5 Å": 0.17, "beyond": 0.09}, "included_correction_for_periodic_images_eV": 0.0, "near_atoms_angstrom": {"Br284": [-0.12, 0.05, 1.09], "Si177": [0.12, -0.05, -1.09], "C161": [-1.6, -0.61, -1.61], "C164": [0.55, 1.69, -1.67], "C163": [1.43, -1.26, -1.68], "N186": [2.98, -0.6, 0.68], "Si174": [-2.88, 0.66, -1.09], "Si169": [-0.73, 2.93, -1.06], "O255": [-3.11, 0.65, 0.53], "Si173": [-2.01, -2.37, -0.94], "Si180": [2.25, 2.23, -1.06], "N188": [-0.68, 3.21, 0.67], "Si179": [3.12, -0.75, -1.03], "Si176": [1.11, -3.0, -1.07], "O226": [1.76, -1.7, 2.82], "Si146": [-1.58, -0.58, -3.53], "O263": [-0.51, -0.73, 3.81], "Si149": [0.57, 1.67, -3.56], "Si148": [1.43, -1.28, -3.56]}}], "charges_tried_and_not_held_with_the_passivant": {"r²SCAN": {"+2": "a hole lay in the stack's own filled states, wholly or in part", "+1": "a hole lay in the stack's own filled states, wholly or in part"}}, "run_times": ["r²SCAN relaxation in our DFT code, 5 runs (282 to 283 atoms): 42 to 131 s each on 16 vCPUs (AMD EPYC).", "search of the defect's forms with the learned potential PET-MAD, 3 runs (282 to 283 atoms): 247 to 400 s each on 16 vCPUs (AMD EPYC).", "r²SCAN single point with a search for lower states in our DFT code, 4 runs (282 to 283 atoms): 96 to 151 s each on 16 vCPUs (AMD EPYC).", "r²SCAN rough single points on the proposed forms in our DFT code, 3 runs (282 to 283 atoms): 16 to 98 s each on 16 vCPUs (AMD EPYC, AMD EPYC 9755).", "HSE06 relaxation in our DFT code (283 atoms): 272 s on 16 vCPUs (AMD EPYC).", "HSE06 single point with a search for lower states in our DFT code, 2 runs (283 atoms): 34 s each on one H100.", "HSE06 relaxation in our DFT code, 3 runs (282 atoms): 15 to 24 s each on one H200.", "HSE06 single point with a search for lower states in our DFT code, 3 runs (282 atoms): 29 to 41 s each on one H200.", "HISS single point with a search for lower states in our DFT code, 4 runs (282 to 283 atoms): 46 to 56 s each on one H200.", "TASK single point with a search for lower states in our DFT code, 4 runs (282 to 283 atoms): 86 to 167 s each on 16 vCPUs (AMD EPYC).", "r²SCAN relaxation in our DFT code, 4 runs (283 atoms): 11 to 17 s each on one H100.", "relaxations with a learned potential, and not DFT, 2 runs (283 atoms): 6 to 13 s each on one shared H100.", "r²SCAN single point with a search for lower states in our DFT code (283 atoms): 11 s on one H100.", "HSE06 relaxation in our DFT code (283 atoms): 16 s on one H100.", "HISS single point with a search for lower states in our DFT code (283 atoms): 48 s on one H100."]}